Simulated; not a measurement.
{"formula": "La3CuO6", "space_group": "Cmc2_1", "property": "refractive index and optical absorption", "method": {"name": "r²SCAN by independent particles, moved to HSE06's gap, without excitons, local fields, phonons or spin–orbit coupling", "program": "dft", "known_error": "We have no test on magnets, and in our tests on 54 other crystals with direct gaps over 1.2 eV, it missed the refractive index measured below the gap by 3% on average."}, "notes": ["The onsets share the error of HSE06's gap. In our tests on nine magnetic oxides of copper, HSE06's gap was always wider than the measured one, by 1.4 eV on average.", "Coordinates of k are in the reciprocal axes of the conventional cell.", "The remaining notes are on the crystal's structure and ground state.", "r²SCAN can choose the wrong magnetic order, or give one to a crystal that really has none."], "caution": "Some of these results are doubtful; see the notes after them.", "values": {"refractive_index_at_long_wavelengths": 2.11, "electronic_permittivity": 4.44, "refractive_index_at_589_nm": 2.3, "refractive_index_at_589_nm_by_polarisation": {"along a": 2.23, "along b": 2.23, "along c": 2.42}, "birefringence_at_long_wavelengths": 0.096, "birefringence_at_589_nm": 0.191, "abbe_number": null, "onset_of_direct_absorption_at_1_per_μm_eV": 2.24, "onset_above_band_gap_eV": 0.11, "onset_of_direct_absorption_at_10_per_μm_eV": 2.73, "direct_absorption_at_589_nm_per_μm": 0, "efficiency_of_an_ideal_solar_cell_0.5_μm_thick_by_direct_absorption_percent": 16.2}, "structure": {"cell": {"a": 9.367, "b": 11.782, "c": 5.731}, "sites": [["La", "4a", 0, 0.1058, 0], ["La", "8b", 0.1941, 0.3924, 0.036], ["Cu", "4a", 0, 0.3112, 0.5675], ["O", "4a", 0, 0.2865, 0.2427], ["O", "4a", 0, 0.4522, 0.7315], ["O", "8b", 0.1499, 0.2424, 0.7395], ["O", "8b", 0.159, 0.0108, 0.2718]], "relaxed_in": "r²SCAN", "starting_structure": "a calculated one from the Alexandria database"}, "ground_state": {"method": "r²SCAN", "program": "dft", "energy_above_hull_meV_per_atom": 85, "magnetic_order": "ferromagnetic"}, "notes_on_the_results": {"notes": ["Every transition is moved up by 1.45 eV, which makes the least direct gap 2.21 eV, as in HSE06. The band gap in HSE06 is 2.13 eV, and without phonons nothing is absorbed between the two.", "The transition across r²SCAN's least direct gap, at a point near k = (0.42, 0, 0), is forbidden or nearly so: its Kane energy 2|p|²/m is under 0.01 eV. No transition at that point up to 3.0 eV higher has a mean Kane energy of 1 eV.", "Some polarisation reaches 1 per μm at 2.23 eV, and at 2.34 eV all of them do, a spread of 0.11 eV. By axis, it is first reached at 2.25 eV along a, 2.34 eV along b and 2.23 eV along c.", "Up to 9 eV, the mean ε₂, smoothed, has peaks of 2.6 at 2.9 eV, 2.4 at 5.6 eV and 4.4 at 8.0 eV.", "The mean index rises by 0.2191 from 656 to 486 nm, for an Abbe number of 5.9, which doesn't count, since the crystal absorbs at or near those wavelengths.", "Sunlight (AM1.5G) offers 11.9 mA/cm² above the band gap of 2.13 eV, of which a film 500 nm thick on a mirror, with no reflection at its front, absorbs 9.7 by direct transitions. With only the radiative loss of a perfect absorber with that gap, a film's efficiency would be 16.2%. That is as uncertain as the absorption near the edge.", "The shift exceeds the gap that it corrects, so the strength of the absorption near the edge is uncertain. Where that absorption is strong, the index is uncertain too, even at long wavelengths. In a magnet one shift for all transitions is crude, and those within an ion's own shell, which colour many such crystals, are missing. r²SCAN misplaces the f levels of La, so the transitions from or to them are unreliable.", "The remaining notes are on the crystal's structure and ground state.", "Another structure of this formula, one from OQMD in space group P2/m, lies 83 meV per atom below the crystal.", "Without a U, the gap in r²SCAN of a compound with moments on an open d shell can be several times too narrow."]}, "run_times": {"this_property": ["HSE06 single point with band energies (20 atoms, 36 k-points, bands at 8 k-points, spin-polarised): 3.1 min on 16 vCPUs (AMD EPYC).", "r²SCAN single point with independent-particle optics, 2 runs (20 atoms, 128 k-points, spin-polarised): 65 s (1 k-point for the optics, 99 empty bands) and 13 min (138 empty bands) on 16 vCPUs (AMD EPYC).", "Together these used 4.6 vCPU-hours."]}}